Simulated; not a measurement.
{"title": "Selective deposition: HfCl₄ [hafnium tetrachloride] on a layer of the inhibitor SiMe₂(nBu)(NMe₂) [butyl(dimethylamino)dimethylsilane] on bare Cu(111)", "layer": {"each_molecule_binds_by": "SiMe₂(nBu)(NMe₂) → SiC₈H₂₀N* + ½ H₂", "molecules_in_the_full_cell": 2, "molecules_per_nm2": 1.3, "note": "The layer is taken as given here, whether or not it would form and last at a process's temperature."}, "notation": "A star marks what is bound to the surface, and an inhibitor's group is written as its formula in square brackets.", "series": [{"series": "Selective deposition: HfCl₄ [hafnium tetrachloride] on a layer of SiMe₂(nBu)(NMe₂) [butyl(dimethylamino)dimethylsilane] on each surface", "what_changes": "the surface"}, {"series": "Selective deposition: each precursor on a layer of SiMe₂(nBu)(NMe₂) [butyl(dimethylamino)dimethylsilane] on bare Cu(111)", "what_changes": "the precursor"}, {"series": "Selective deposition: HfCl₄ [hafnium tetrachloride] on a layer of each inhibitor on bare Cu(111)", "what_changes": "the inhibitor"}], "method": {"slab": "The slab was cut from the bulk crystal, with 4 atomic layers. The lowest 2 are held at the bulk's places. Its pattern was then repeated in a wider cell. Learned potentials proposed the layer's packing. For this record DFT relaxed all but the 54 held atoms of the slab's 168 (Cu₁₀₈Si₂C₁₆H₄₀N₂), in a periodic cell of 13.08 by 13.08 Å at 120° (1.48 nm²) that is 27.5 Å high. Those atoms and that height are the full layer's.", "dft": "Plane-wave PAW DFT, with a cutoff of 510 eV (around which the plane waves fade out), a 2×2 mesh of k-points shifted from Γ by 0.5 and 0.5 of a step, Gaussian smearing of 0.2 eV and a dipole correction. Each gas is one molecule in a box, at the same cutoff. Structures were converged on r²SCAN+rVV10's own forces, to 0.05 eV/Å, or at worst 0.1, unless a doubt says otherwise, by our optimiser, in which a learned potential only chooses the next point. Each energy is then a single point with a search for lower electronic states, magnetic ones included. The values in optB88-vdW and rev-vdW-DF2 are such single points on r²SCAN+rVV10's structures, and not those methods' own minima or saddles.", "search": "The structures were proposed by the potential PET-MAD (PET-MAD-S 1.6, learned from r²SCAN without spin), with D3(BJ) added. For binding, the whole precursor was dropped on the layer from up to 32 starts, and the lowest were briefly annealed with the layer. A reaction's own start counts as bound too, unless the potential's way in to it has a hump that would hinder it. A lower start behind such a hump is noted, or listed as a reaction if it binds by over 1.8 eV. Each search's energies count from the lowest, in DFT, of a few forms of the layer alone, among them any lower one that it had itself made. These reactions were searched, unless a note says otherwise: the sort that is fastest on the clean face and up to two others, at the roomiest places that the layer leaves, and the likeliest of a few sorts of attack on the inhibitor. For each, the precursor was lowered into the layer from up to 32 starts, held with its bonds half made, and annealed. The lowest structures were climbed to saddles, or scanned along those bonds. Where the top was low, the precursor was also drawn back out by stages, to look for a higher point on its way in. DFT then converged the best path's top and its products, but didn't follow the path between them. A saddle has a negative curvature in DFT along the reacting bonds, and may have soft unstable motions besides. Where none was reached, the top is a structure that springs held, without the springs' energy, which can lie above or below the true saddle. Where the way in has a top too, the values are for the one whose free energy at 500 K is estimated to be higher, and each rate takes whichever is higher by its own method and temperature. A second learned potential also annealed some of the best structures, and its structure is used where DFT found that clearly lower. A lower pose or path, or another reaction altogether, may exist.", "states": "All of these are r²SCAN+rVV10's, unless a key names another method. An atom's number is its place in the cell, and a bonded neighbour is any atom within about 1.3 times the sum of the covalent radii, which at a saddle can be a mere contact. Energies count from the surface before the step, with any arriving gas far away. The dipole is the whole cell's, and is positive where its positive end is on top. The room above a site is the mean distance to the inhibitors' nearest heavy atom from points 1.5, 3 and 4.5 Å above it, each counted up to 6 Å. Positions are those of the precursor and the atoms that hold it, with the vacuum along +z.", "rates": "Rates are by transition-state theory, from each named method's energies on r²SCAN+rVV10's structures, with a value for each temperature. The spread is the range of the methods' logarithms. rev-vdW-DF2 and optB88-vdW are close kin, so their agreement shows little. Gases are ideal, with their translation, rigid rotation, symmetry number and spin. Vibrations from the clean face are r²SCAN+rVV10's harmonic ones for the same sort of state without the inhibitor, so they leave out any entropy that crowding takes. Estimated vibrations come from a rule of ours, which turns a gas's rigid motions into soft vibrations and is fitted to calculated ones, so their prefactors are only typical ones. On 919 calculated states, most of them outside that fit, it misses the free energy's thermal part by 12% on average (about 13-fold in a rate at 280 °C), and by far more with bulky ligands, so it's shifted to match a like calculated state where there is one. Every site is taken to cover 0.2 nm², to match the calculated one, to ignore its neighbours and to trap each molecule that strikes it while it's empty. Desorption follows from that by detailed balance. “At once” marks a constant over kT/h, about 10¹³ s⁻¹, where this theory fails and no spread is given. A reaction's rate is how fast an unreacted site is converted for good, if that were its only reaction. A product can fall back until its by-product leaves, or until a further step uses it up, which is assumed to take a second. Only the time that a site spends unreacted is counted, so a rate can exceed that step's. The rate includes the wait for a molecule, so it can't exceed the collisions, and methods that all reach that limit may still differ on the barrier. Tunnelling, other conformers and a weakly bound molecule's free gliding are left out, so the spread isn't the whole error. These are single steps on an ideal face, and not rates of growth. An unbonded top on the way in has a loose molecule's estimate, plus 0.14 eV at 500 K, which is the mean excess of six such tops' own vibrations on oxides."}, "known_errors": ["This method's transition states missed our check against measurements: r²SCAN+rVV10 put 18 of 19, mostly of small molecules on silicon and metals, lower against the gas than experiments do, and was off by 0.38 eV on average (76% of their mean size, or 3.7 decades in a rate at 250 °C), and rev-vdW-DF2 by 0.30 eV (59%). A second check judged r²SCAN+rVV10's mean errors by pass marks that we fixed beforehand. Its measurements are mostly of small molecules, and its desorptions mostly of weakly bound ones, near 200 K. The 55 free-energy barriers to desorption from metals were 22% off, mostly too high, which passes, but is no better than guessing one value for all (rev-vdW-DF2 was 30% off, mostly too low, and misses). Without Au and Ag r²SCAN+rVV10's error is 32%, which would miss. The 31 on bare oxides and graphite were 18% off, which passes (rev-vdW-DF2 was 29% off, and misses). The 20 prefactors of desorption were 1.5 decades off, mostly too high, which only just passes, but is no better than guessing one value for all. The 16 free-energy barriers to a first reaction on metals were 26% off, mostly too low, which misses (rev-vdW-DF2 was 26% off, mostly too low, and misses). The 14 free-energy barriers to a layer's decomposition on metals were 51% off, mostly too high, which misses, and is no better than guessing one value for all (rev-vdW-DF2 was 50% off, and misses). The worst was four times too high, in a perfect layer that left its fragments no free site, and 3 more layers gave no value. The 10 chances that a precursor reacts at a collision were 4.2 decades off, too high in 8, which misses, and is no better than guessing one value for all (rev-vdW-DF2 was 4.0 decades off, too high in 8, and misses). About half of those references are our estimates from the dose that saturates a face, whereas the calculation is for its best site. The 12 chances that H₂ or CH₄ reacts at a collision with a metal were 1.6 decades off, too high in 12, which passes (rev-vdW-DF2 was 1.0 decades off, too high in 10, and passes). The 43 full layers' densities were 27% off, which misses. On metals the outcome was right for 42 of 43 molecules that react on heating, and 18 of 27 that leave whole, which misses. Another 5 of its slowest cases hadn't ended. No rate was checked for a precursor of Mo, Ru or Hf, on a native oxide, or for any precursor on a layer.", "The layer is one packing in a small periodic cell, on an ideal slab, and a missing molecule repeats in every cell. A real layer has a range of gaps, and boundaries and dirt, and can spread aside to make room. A co-reactant can also change it, as by hydrolysing a silane's remaining ligands. So these numbers don't say whether a real film grows. No barrier in a layer has been checked against a measurement.", "Forty cases on layers were searched again, from another seed and with twice the effort. In r²SCAN+rVV10, 76 bound states moved by 0.06 eV on average (5% of the binding), and three were lower by 0.2 to 0.9 eV. 126 reactions' tops moved by 0.15 eV (13% of their mean distance from the gas's level): 12 were lower by 0.2 to 1.3 eV, and 14 higher by 0.2 to 1.0. So the fastest rate at 250 °C moved over a hundredfold on 17 of 75 faces. Both searches share their potentials and their rules for sites, and can miss the same path.", "Outside the rates, energies are electronic ones, extrapolated to no smearing, with no zero-point, thermal or entropy terms and no spin–orbit coupling. They hold for this slab and coverage, and the slab's size wasn't varied for this case.", "These are calculated steps on ideal slabs, and no forecast of whether or where a film grows, even where the methods agree. A rule that we built on such steps called 22 of 50 published cases of selective deposition rightly (44%), where always saying “no selectivity” gets 25."], "on_the_full_layer": {"the_layer_alone": {"room_above_the_roomiest_site_Å": 4.4, "work_function_eV": 3.42, "dipole_e_Å": 1.25}, "binding": {"doubts": ["Some of these results are doubtful; see the notes after them."], "value": {"quantity": "adsorption energy of the whole precursor, which is negative where it binds", "eV": {"r²SCAN+rVV10": -0.56, "optB88-vdW": -0.71, "rev-vdW-DF2": -0.5}, "agreement": "The slab's 3 methods with dispersion agree on the sign, and span 0.21 eV, or 37% of r²SCAN+rVV10's value."}, "held_by": "no bond or hydrogen bond, going by distances", "shortest_distances_Å": {"its Cl to the face's Cu": 3.29}, "height_of_its_Hf_above_the_undisturbed_layer's_highest_heavy_atom_Å": 0.8, "bader_charge_of_the_bound_molecule_e": -0.04, "notes_on_the_results": {"doubts": ["The whole precursor also has a lower state between the inhibitors. In r²SCAN+rVV10 it lies at -1.18 eV from the gas, and a held structure on that way in at -0.58. The rates don't wait in it, and so may be too high where it's cool."]}}, "reactions": [{"sort": "scission of its Hf–Cl bond", "equation": "HfCl₄ → HfCl₃* + Cl*"}, {"sort": "an attack at the N that anchors the inhibitor, with a ligand going to the face's Cu", "equation": "[C₈H₂₀NSi]* + HfCl₄ → Cl* + [C₈H₂₀NSi]HfCl₃*", "outcome": "DFT converged a saddle, which in the learned potential leads from the whole precursor to the products. On the way in between the inhibitors, the potential found no hump that lay above both its own top of the reaction and a level 1.1 eV under the gas.", "values": [{"quantity": "energy of the saddle, from the layer and the gas apart", "eV": {"r²SCAN+rVV10": 0.54, "optB88-vdW": 0.45, "rev-vdW-DF2": 0.64}, "agreement": "The slab's 3 methods with dispersion agree on the sign, and span 0.19 eV, or 35% of r²SCAN+rVV10's value."}, {"quantity": "barrier, from the bound precursor to the saddle", "eV": {"r²SCAN+rVV10": 1.11, "optB88-vdW": 1.16, "rev-vdW-DF2": 1.14}, "agreement": "The slab's 3 methods with dispersion span 0.05 eV, or 5% of r²SCAN+rVV10's value."}, {"quantity": "reaction energy with all the products on the surface, from the layer and the gas apart", "eV": {"r²SCAN+rVV10": 0.28, "optB88-vdW": 0.23, "rev-vdW-DF2": 0.4}, "agreement": "The slab's 3 methods with dispersion agree on the sign, and span 0.17 eV, or 61% of r²SCAN+rVV10's value."}], "states": [{"state": "the reaction's top", "energy_eV": 0.54, "lengths_Å": {"Hf169–N161": 2.19, "Hf169–Cl170": 3.45, "Cl170–Cu102": 2.39}, "height_of_its_Hf_above_the_undisturbed_layer's_highest_heavy_atom_Å": 0.5, "bonded_neighbours_Å": {"Cu102": "Cl170 2.39, 9 Cu at 2.52 to 2.58", "N161": "C162 1.48, C160 1.48, Si139 1.87, Hf169 2.19", "Hf169": "N161 2.19, H167 2.30, H163 2.34, Cl172 2.31, Cl171 2.31, Cl173 2.32, C162 2.60, C160 2.63", "Cl170": "Cu102 2.39"}, "bader_charges_e": {"Cu102": 0.13, "N161": -1.44, "Hf169": 2.4, "Cl170": -0.67}, "work_function_eV": 3.76, "dipole_e_Å": 0.98}, {"state": "the products on the surface", "energy_eV": 0.28, "lengths_Å": {"Hf169–N161": 2.14, "Hf169–Cl170": 5.16, "Cl170–Cu102": 2.43}, "height_of_its_Hf_above_the_undisturbed_layer's_highest_heavy_atom_Å": 1.1, "bonded_neighbours_Å": {"Cu102": "Cl170 2.43, 9 Cu at 2.48 to 2.59", "N161": "C162 1.49, C160 1.50, Si139 1.87, Hf169 2.14", "Hf169": "N161 2.14, Cl173 2.31, Cl171 2.31, Cl172 2.31, C162 2.70", "Cl170": "Cu102 2.43, Cu106 2.43, Cu105 2.47"}, "bader_charges_e": {"Cu102": 0.11, "N161": -1.47, "Hf169": 2.37, "Cl170": -0.62}, "work_function_eV": 3.31, "dipole_e_Å": 1.35}]}], "rates": {"celsius": [150, 250, 350], "gas_pressure_Pa": 10, "log10_collisions_with_a_site_per_second": [4.2, 4.1, 4.1], "the_whole_molecule": {"vibrations": "estimated", "entropy_of_adsorption_J_per_mol_K_at_250_C_and_1_bar": -164, "desorption": {"log10_prefactor_per_second_at_250_C": 16.5, "arrhenius_activation_energy_eV_at_250_C": {"r²SCAN+rVV10": 0.45, "rev-vdW-DF2": 0.39, "optB88-vdW": 0.6}, "log10_rate_constant_per_second": {"r²SCAN+rVV10": [11.1, 12.1, 12.8], "rev-vdW-DF2": [11.8, 12.7, "at once"], "optB88-vdW": [9.3, 10.7, 11.6], "spread": [2.5, 2.0, null]}}, "log10_share_of_sites_taken_if_it_did_not_react": {"r²SCAN+rVV10": [-6.9, -8.0, -8.7], "rev-vdW-DF2": [-7.7, -8.6, -9.3], "optB88-vdW": [-5.1, -6.6, -7.5], "spread": [2.6, 2.0, 1.8]}}, "reactions": [{"equation": "HfCl₄ → HfCl₃* + Cl*"}, {"equation": "[C₈H₂₀NSi]* + HfCl₄ → Cl* + [C₈H₂₀NSi]HfCl₃*, where the inhibitor's group is in square brackets", "note": "By r²SCAN+rVV10 at 150 °C its product mostly falls back, so its rate rests on the assumed further step, and would be higher if that is quicker.", "vibrations": "estimated", "over_its_transition_state_from_the_bound_molecule": {"log10_prefactor_per_second_at_250_C": 12.7, "log10_rate_constant_per_second": {"r²SCAN+rVV10": [-0.4, 2.1, 3.8], "rev-vdW-DF2": [-0.8, 1.8, 3.6], "optB88-vdW": [-1.0, 1.6, 3.4], "spread": [0.6, 0.5, 0.4]}}, "log10_rate_per_site_per_second_if_it_were_the_only_reaction": {"r²SCAN+rVV10": [-16.4, -15.5, -15.0], "rev-vdW-DF2": [-17.8, -16.7, -16.0], "optB88-vdW": [-15.8, -15.1, -14.6], "spread": [2.0, 1.6, 1.4]}}]}}, "on_the_layer_with_one_molecule_missing": {"the_layer_alone": {"room_above_the_roomiest_site_Å": 5.2, "work_function_eV": 3.94, "dipole_e_Å": 0.83}, "binding": {"value": {"quantity": "adsorption energy of the whole precursor, which is negative where it binds", "eV": {"r²SCAN+rVV10": -1.54, "optB88-vdW": -1.18, "rev-vdW-DF2": -1.05}, "agreement": "The slab's 3 methods with dispersion agree on the sign, and span 0.49 eV, or 32% of r²SCAN+rVV10's value."}, "held_by": "bonding of its Hf to the face's Cu and bonding of its Cl to the face's Cu", "shortest_distances_Å": {"its Cl to the face's Cu": 2.46, "its Hf to the face's Cu": 2.6}, "height_of_its_Hf_above_the_undisturbed_layer's_highest_heavy_atom_Å": -2.3, "bader_charge_of_the_bound_molecule_e": -0.31}, "reactions": [{"sort": "scission of its Hf–Cl bond", "equation": "HfCl₄ → HfCl₃* + Cl*", "outcome": "DFT converged a saddle, which in the learned potential leads from the whole precursor to the products. On the way in between the inhibitors, the potential found no hump that lay above both its own top of the reaction and a level 1.1 eV under the gas.", "values": [{"quantity": "energy of the saddle, from the layer and the gas apart", "eV": {"r²SCAN+rVV10": -1.43, "optB88-vdW": -1.06, "rev-vdW-DF2": -0.94}, "agreement": "The slab's 3 methods with dispersion agree on the sign, and span 0.49 eV, or 34% of r²SCAN+rVV10's value."}, {"quantity": "barrier, from the bound precursor to the saddle", "eV": {"r²SCAN+rVV10": 0.11, "optB88-vdW": 0.12, "rev-vdW-DF2": 0.11}, "agreement": "The slab's 3 methods with dispersion span 0.01 eV, or 9% of r²SCAN+rVV10's value."}, {"quantity": "that top less the same reaction's on the clean face, each from its own reactants apart, in its own cell and at its own best site, which needn't be the same one", "eV": {"r²SCAN+rVV10": -0.32, "optB88-vdW": -0.35, "rev-vdW-DF2": -0.31}, "agreement": "The slab's 3 methods with dispersion agree on the sign, and span 0.04 eV, or 12% of r²SCAN+rVV10's value."}, {"quantity": "reaction energy with all the products on the surface, from the layer and the gas apart", "eV": {"r²SCAN+rVV10": -1.49, "optB88-vdW": -1.12, "rev-vdW-DF2": -1.0}, "agreement": "The slab's 3 methods with dispersion agree on the sign, and span 0.49 eV, or 33% of r²SCAN+rVV10's value."}], "states": [{"state": "the reaction's top", "energy_eV": -1.43, "lengths_Å": {"Hf139–Cl141": 3.25, "Cl141–Cu92": 2.4}, "height_of_its_Hf_above_the_undisturbed_layer's_highest_heavy_atom_Å": -2.3, "bonded_neighbours_Å": {"Cu92": "Cl141 2.40, 9 Cu at 2.46 to 2.60, Hf139 2.92", "Hf139": "Cl140 2.34, Cl143 2.34, Cl142 2.35, Cu97 2.66, Cu96 2.84, Cu92 2.92", "Cl141": "Cu88 2.40, Cu92 2.40, Cu87 2.45"}, "bader_charges_e": {"Cu92": 0.01, "Hf139": 2.18, "Cl141": -0.58}, "work_function_eV": 4.37, "dipole_e_Å": 0.48}, {"state": "the products on the surface", "energy_eV": -1.49, "lengths_Å": {"Hf139–Cl141": 4.69, "Cl141–Cu92": 3.55}, "height_of_its_Hf_above_the_undisturbed_layer's_highest_heavy_atom_Å": -2.3, "bonded_neighbours_Å": {"Cu92": "9 Cu at 2.46 to 2.56, Hf139 2.90", "Hf139": "Cl143 2.34, Cl140 2.34, Cl142 2.34, Cu97 2.64, Cu96 2.84, Cu92 2.90", "Cl141": "Cu85 2.37, Cu87 2.37, Cu88 2.39"}, "bader_charges_e": {"Cu92": -0.14, "Hf139": 2.16, "Cl141": -0.56}, "work_function_eV": 4.35, "dipole_e_Å": 0.5}], "positions_Å": {"the reaction's top": "Cu87 2.87 2.49 12.18; Cu88 5.08 3.79 12.18; Cu92 5.11 1.19 12.18; Cu96 5.09 -1.27 12.13; Cu97 7.27 -0.01 12.07; Hf139 6.21 -0.18 14.51; Cl140 7.47 1.49 15.55; Cl141 4.41 2.49 14.08; Cl142 7.40 -2.10 15.15; Cl143 4.21 -0.60 15.66"}}], "not_searched": ["No further reaction was searched, since in the learned potential the precursor reacts freely with the face itself."], "rates": {"celsius": [150, 250, 350], "gas_pressure_Pa": 10, "log10_collisions_with_a_site_per_second": [4.2, 4.1, 4.1], "the_whole_molecule": {"vibrations": "estimated", "entropy_of_adsorption_J_per_mol_K_at_250_C_and_1_bar": -171, "desorption": {"log10_prefactor_per_second_at_250_C": 16.8, "arrhenius_activation_energy_eV_at_250_C": {"r²SCAN+rVV10": 1.48, "rev-vdW-DF2": 0.99, "optB88-vdW": 1.12}, "log10_rate_constant_per_second": {"r²SCAN+rVV10": [-0.8, 2.6, 4.9], "rev-vdW-DF2": [5.0, 7.3, 8.8], "optB88-vdW": [3.5, 6.1, 7.8], "spread": [5.8, 4.7, 3.9]}}, "log10_share_of_sites_taken_if_it_did_not_react": {"r²SCAN+rVV10": [0.0, 0.0, -0.9], "rev-vdW-DF2": [-0.9, -3.2, -4.8], "optB88-vdW": [-0.1, -2.0, -3.7], "spread": [0.9, 3.2, 3.9]}}, "reactions": [{"equation": "HfCl₄ → HfCl₃* + Cl*", "note": "By r²SCAN+rVV10 at 150 °C its product mostly falls back, so its rate rests on the assumed further step, and would be higher if that is quicker, as when its parts move apart on the metal or one of them desorbs.", "vibrations": "from the clean face and estimated", "over_its_transition_state_from_the_bound_molecule": {"log10_prefactor_per_second_at_250_C": 13.1, "arrhenius_activation_energy_eV_at_250_C": {"r²SCAN+rVV10": 0.16, "rev-vdW-DF2": 0.15, "optB88-vdW": 0.17}, "log10_rate_constant_per_second": {"r²SCAN+rVV10": [11.3, 11.6, 11.9], "rev-vdW-DF2": [11.3, 11.6, 11.9], "optB88-vdW": [11.1, 11.5, 11.8], "spread": [0.2, 0.1, 0.1]}}, "log10_reverse_rate_constant_per_second": {"r²SCAN+rVV10": [11.5, 11.7, 11.7], "rev-vdW-DF2": [11.5, 11.7, 11.8], "optB88-vdW": [11.5, 11.6, 11.7], "spread": [0.0, 0.1, 0.1]}, "log10_rate_of_first_reaching_its_product_per_site_per_second": {"r²SCAN+rVV10": [4.2, 4.1, 4.1], "rev-vdW-DF2": [4.2, 4.1, 4.1], "optB88-vdW": [4.2, 4.1, 4.1], "spread": [0.0, 0.0, 0.0]}, "log10_rate_per_site_per_second": {"r²SCAN+rVV10": [-0.2, -0.1, -0.8], "rev-vdW-DF2": [-1.2, -3.2, -4.6], "optB88-vdW": [-0.4, -2.1, -3.7], "spread": [1.0, 3.1, 3.8]}}]}}, "run_times": ["annealing of the layer with the learned potential PET-MAD and D3(BJ), 2 runs (138 to 168 atoms): 438 to 569 s each on 16 vCPUs (AMD EPYC).", "search for the precursor's poses on the layer with the learned potential PET-MAD and D3(BJ), 2 runs (143 to 173 atoms): 616 to 676 s each on 16 vCPUs (AMD EPYC).", "search for the precursor's reaction in the layer with the learned potential PET-MAD and D3(BJ), 3 runs (143 to 173 atoms): 1,800 to 4,518 s each on 16 vCPUs (AMD EPYC).", "r²SCAN+rVV10 relaxation of a molecule in the DFT code, with the learned potential PET-MAD choosing the steps (5 atoms): 25 s on 8 vCPUs (AMD EPYC).", "r²SCAN+rVV10 single point of a molecule in the DFT code, with a search for lower electronic states (5 atoms): 30 s on 8 vCPUs (AMD EPYC).", "r²SCAN+rVV10 relaxation, with the learned potential PET-MAD choosing the steps, 14 runs (138 to 173 atoms): 100 to 1,797 s each on 16 vCPUs (AMD EPYC, Intel Xeon).", "anneals by molecular dynamics, and relaxations with a learned potential, and not DFT, 8 runs (143 to 173 atoms): 140 to 187 s each on one shared H100.", "r²SCAN+rVV10 single point, with a search for lower electronic states, 12 runs (138 to 173 atoms): 1,081 to 5,159 s each on 16 vCPUs (AMD EPYC, Intel Xeon).", "r²SCAN+rVV10 held relaxation, with the learned potential PET-MAD choosing the steps (173 atoms): 286 s on 16 vCPUs (AMD EPYC).", "r²SCAN+rVV10 search for a saddle in the DFT code, with the learned potential PET-MAD choosing the steps, 6 runs (143 to 173 atoms): 370 to 1,819 s each on 16 vCPUs (AMD EPYC).", "rev-vdW-DF2 single point, with a search for lower electronic states, 6 runs (138 to 173 atoms): 538 to 3,484 s each on 16 vCPUs (AMD EPYC, Intel Xeon).", "optB88-vdW single point, with a search for lower electronic states, 6 runs (138 to 173 atoms): 531 to 3,001 s each on 16 vCPUs (AMD EPYC, Intel Xeon).", "rev-vdW-DF2 single point of a molecule in the DFT code, with a search for lower electronic states (5 atoms): 24 s on 8 vCPUs (AMD EPYC).", "optB88-vdW single point of a molecule in the DFT code, with a search for lower electronic states (5 atoms): 24 s on 8 vCPUs (AMD EPYC).", "a run of the DFT code that needed more memory, 12 runs (173 atoms): 983 to 5,343 s each on 16 vCPUs (AMD EPYC, Intel Xeon).", "rev-vdW-DF2 single point, with a search for lower electronic states, 6 runs (173 atoms): 379 to 1,074 s each on 32 vCPUs (AMD EPYC, Intel Xeon).", "optB88-vdW single point, with a search for lower electronic states, 6 runs (173 atoms): 400 to 1,425 s each on 32 vCPUs (AMD EPYC, Intel Xeon)."]}